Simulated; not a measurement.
{"formula": "Ca4Pt3Au", "space_group": "Pmm2", "property": "electric field gradients and quadrupole couplings", "method": {"name": "r²SCAN", "program": "dft", "known_error": "These runs use's own PAW data, which differ from the ground state's."}, "notes": ["The gradients are for atoms at rest. Vzz is the tensor's principal value of largest size. A coupling is the size of eQVzz/h, for the isotope's tabulated quadrupole moment Q (Stone, IAEA, INDC(NDS)-0833, 2021). A site's number counts its element's sites in the structure's order.", "Spin–orbit coupling is left out, which can move the gradients at and beside Pt and Au. In our tests it moved some heavy elements' by next to nothing, and Bi's in Bi₂Se₃ by over half."], "structure": {"cell": {"a": 3.945, "b": 4.398, "c": 10.749}, "sites": [["Ca", "1a", 0, 0, 0], ["Ca", "1b", 0, 0.5, 0.2944], ["Ca", "1c", 0.5, 0, 0.5062], ["Ca", "1d", 0.5, 0.5, 0.7771], ["Pt", "1a", 0, 0, 0.7246], ["Pt", "1b", 0, 0.5, 0.5668], ["Pt", "1c", 0.5, 0, 0.2232], ["Au", "1d", 0.5, 0.5, 0.0656]], "relaxed_in": "r²SCAN", "starting_structure": "a guess, made by putting other elements into a known structure and scaling its cell"}, "values": {"sites": {"Ca1": {"Vzz_1e21_V_per_m2": -1.35, "asymmetry": 0.54, "isotope": "43Ca", "quadrupole_coupling_size_MHz": 1.34, "highest_NQR_line_MHz": 0.277}, "Ca2": {"Vzz_1e21_V_per_m2": -0.21, "asymmetry": 0.19, "isotope": "43Ca", "quadrupole_coupling_size_MHz": 0.206, "highest_NQR_line_MHz": 0.044}, "Ca3": {"Vzz_1e21_V_per_m2": -0.84, "asymmetry": 0.08, "isotope": "43Ca", "quadrupole_coupling_size_MHz": 0.826, "highest_NQR_line_MHz": 0.177}, "Ca4": {"Vzz_1e21_V_per_m2": -1.15, "asymmetry": 0.59, "isotope": "43Ca", "quadrupole_coupling_size_MHz": 1.13, "highest_NQR_line_MHz": 0.234}, "Pt1": {"Vzz_1e21_V_per_m2": 14.8, "asymmetry": 0.36}, "Pt2": {"Vzz_1e21_V_per_m2": 15.3, "asymmetry": 0.56}, "Pt3": {"Vzz_1e21_V_per_m2": 8.92, "asymmetry": 0.63}, "Au": {"Vzz_1e21_V_per_m2": 19.9, "asymmetry": 0.38, "Vzz_axis": "along a", "isotope": "197Au", "quadrupole_coupling_size_MHz": 263, "highest_NQR_line_MHz": 135}}}, "ground_state": {"method": "r²SCAN", "program": "dft", "energy_above_hull_meV_per_atom": 10, "magnetic_order": "none"}, "notes_on_the_results": {"notes": ["By Löwdin's projections in the DFT code, Au's d orbitals hold 9.71 electrons, and dxy + dx²−y² − (dxz + dyz)/2 − dz² is −0.02, with z along the axis of Vzz. These counts move charge from anions to cations, so they compare only between sites with like neighbours, and to about 0.03 electron. A positive imbalance makes Vzz more positive, but uneven p orbitals, which aren't counted, often outweigh it.", "The gradient at Pt1, Pt2 and Pt3 is what is left of large parts that cancel.", "The gradient at Au is less sure than the known error says. Those of linear gold(I) were 11 to 38% too small, and those of square-planar gold(III) up to 1.9 mm/s off, most of all where the measured one is near zero.", "At Ca1, Ca2, Ca3, Ca4, Pt1, Pt2 and Pt3, a coarser mesh of k-points may change the gradient by up to a quarter, or by 0.04 × 10²¹ V/m² where it is small.", "We haven't compared a gradient at Pt1, Pt2 and Pt3 with measurement, so the known error doesn't cover it."]}, "run_times": {"this_property": ["r²SCAN single point with electric field gradients (8 atoms, 2,160 k-points): 9.1 min on 4 vCPUs (Intel Xeon).", "r²SCAN single point with electric field gradients on a coarser k-mesh as a check (8 atoms, 1,040 k-points): 3.1 min on 4 vCPUs (Intel Xeon).", "r²SCAN single point (8 atoms, 504 k-points): 94 s on 4 vCPUs (Intel Xeon).", "Together these used 55 vCPU-minutes."]}}